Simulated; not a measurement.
{"formula": "ZrNi5Pt6", "space_group": "Cmmm", "property": "magnetic ground state among collinear orders", "method": {"name": "r²SCAN", "program": "dft", "known_error": "On metals of V to Ni other than oxides and halides in our tests, it told rightly whether a magnet has a net moment or is an antiferromagnet in 82 of 96, made strong magnets' net moments 14% too large on average, and gave moments to 13 of 22 that have no magnetic order. Its competing phases and elements may have used any of our builds. Put on one zero, their energies agreed within 0.13 meV per atom in nine of ten, but about one magnetic run in fifty ended in another state."}, "notes": ["The moments are spins alone, and a site's is that within a sphere whose radius is about 0.4 of its atom's shortest bond.", "A label such as Ni1 counts that element's sites, in the structure's order.", "The values with spin–orbit coupling rest on a further run, with no atom moved and the spins started along c. All the others leave it out.", "Moments that are too large can reverse the polarisation's sign, as they do in iron.", "In our tests r²SCAN made most magnetic metals' net moments too large, a few by over half. A weak moment can be several times too large, and even a large one may not be real."], "caution": "Some of these results are doubtful; see the notes after them.", "structure": {"cell": {"a": 3.877, "b": 11.59, "c": 7.418}, "sites": [["Zr", "2a", 0, 0, 0], ["Ni", "2d", 0, 0, 0.5], ["Ni", "4i", 0, 0.3272, 0], ["Ni", "4j", 0, 0.3405, 0.5], ["Pt", "4l", 0, 0.5, 0.2573], ["Pt", "8n", 0, 0.1698, 0.2588]], "relaxed_in": "r²SCAN", "starting_structure": "a calculated one from the Alexandria database"}, "values": {"magnetic_order": "ferromagnetic", "kind_of_order_is_decided_in_this_method": true, "net_moment_μB_per_formula_unit": 5.12, "magnetisation_T": 0.36, "site_moments_μB": {"Zr": -0.09, "Ni1": 0.94, "Ni2": 0.74, "Ni3": 0.96, "Pt1": 0.19, "Pt2": 0.23}, "spin_polarisation_at_fermi_level_percent": -61, "with_spin_orbit": {"sizes_of_spin_moments_μB": {"Ni": {"from": 0.71, "to": 0.93}, "Pt": 0.21}, "net_spin_moment_μB_per_formula_unit": 4.92}, "without_it_on_the_same_k_points": {"sizes_of_spin_moments_μB": {"Ni": {"from": 0.74, "to": 0.95}, "Pt": 0.22}, "net_spin_moment_μB_per_formula_unit": 5.06}, "list_of_orders": [{"order": "parallel spins", "energy_meV_per_magnetic_atom": 0}, {"order": "spins opposed in all of the Ni2–Ni2 pairs at 2.64 Å, none of the Ni1–Ni3 pairs at 2.68 Å, none of the Ni3–Ni3 pairs at 2.86 Å, half of the Ni2–Ni3 pairs at 3.71 Å and all of the Ni2–Ni2 pairs at 7.42 Å", "energy_meV_per_magnetic_atom": 16.5}, {"order": "spins opposed in none of the Ni2–Ni2 pairs at 2.64 Å, all of the Ni1–Ni3 pairs at 2.68 Å, none of the Ni3–Ni3 pairs at 2.86 Å, none of the Ni2–Ni3 pairs at 3.71 Å and none of the Ni2–Ni2 pairs at 7.42 Å", "energy_meV_per_magnetic_atom": 23}]}, "ground_state": {"method": "r²SCAN", "program": "dft", "energy_above_hull_meV_per_atom": 71}, "notes_on_the_results": {"notes": ["By their coarse meshes of k-points, the list's energies can be several meV off.", "The polarisation is averaged over about 0.1 eV, and is negative since it favours the minority spin.", "This is the lowest state found from 26 collinear starts. The list's distances and energies, per Ni, are from rougher runs with fewer k-points, on the structure relaxed from parallel spins. With the two compared states relaxed and with the full k-points, the best other state (spins opposed in none of the Ni2–Ni2 pairs at 2.64 Å, none of Ni1–Ni3 at 2.68 Å, none of Ni3–Ni3 at 2.86 Å, half of Ni2–Ni3 at 3.71 Å and none of Ni2–Ni2 at 7.42 Å) lies 6.8 meV per Ni higher. The list leaves out further states, from +24 up."]}}